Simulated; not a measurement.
{"formula": "GaCl4", "space_group": "C2/m", "property": "orbital make-up of the electronic states", "method": {"name": "r²SCAN+rVV10, with Löwdin's projections of the states", "program": "our DFT code", "known_error": "In our tests on 61 crystals, our DFT code and VASP agreed within 0.05 eV on a centre and 1 point on a share nine times in ten, but another choice of orbitals often changes a share by 10 to 60% of itself, and typically moves a centre by 0.1 eV, or by 0.3 for an early metal's d and 0.7 for a metal's p."}, "notes": ["Our DFT code projects the states on free atoms' orbitals, made orthogonal by Löwdin's method, and our own script averages over energy, so counts and shares are approximate.", "A shell's centre is the mean energy of the middle 80% of its filled states, over all its element's atoms, and its marks are the means around their 10% and 90% points. Its count includes its share of the bonds, so a formally empty shell has one too.", "Energies are from the valence-band top, and states are counted down to −17 eV. A shell may have gaps between its marks, so its centre is a mean and needn't be a level. Weight in a distant band can pull a mark far out, and the centre too.", "The shares of the highest filled and the lowest empty state are means over any states that are degenerate with them. Those within 0.3 eV can differ, since a flatter band nearby can outweigh that state.", "The rest of the states lies in shells that aren't named, such as most elements' outer s, or in no orbital, as between the atoms.", "The remaining notes are on the crystal's structure and ground state.", "In a crystal of molecules, the gap in r²SCAN+rVV10 was typically 35 to 45% narrower than by G₀W₀ in our tests."], "structure": {"cell": {"a": 12.157, "b": 6.737, "c": 6.822, "beta": 94.01}, "sites": [["Ga", "4i", 0.1287, 0, 0.082], ["Cl", "4g", 0, 0.2422, 0], ["Cl", "4i", 0.1663, 0, 0.3886], ["Cl", "4i", 0.252, 0, 0.876], ["Cl", "4i", 0.418, 0, 0.4659]], "relaxed_in": "r²SCAN+rVV10", "starting_structure": "a calculated one from the Open Quantum Materials Database"}, "values": {"filled_shells": {"Ga 4s": {"electrons_per_atom": 0.9, "centre_eV": -8.44, "lower_mark_eV": -16.0, "upper_mark_eV": -5.4}, "Ga 4p": {"electrons_per_atom": 1.5, "centre_eV": null, "lower_mark_eV": null, "upper_mark_eV": -2.6}, "Cl 3p": {"electrons_per_atom": 5.2, "centre_eV": -2.52, "lower_mark_eV": -5.1, "upper_mark_eV": -0.8}}, "shares_within_0.3_eV_of_the_valence_band_top_percent": {"Cl 3p": 99, "the rest": 1}, "shares_within_0.3_eV_of_the_conduction_band_bottom_percent": {"Cl 3p": 88, "Ga 4s": 2, "Ga 4p": 1, "the rest": 9}, "shares_of_the_highest_filled_state_percent": {"Cl 3p": 100}, "shares_of_the_lowest_empty_state_percent": {"Cl 3p": 84, "Ga 4s": 5, "Ga 4p": 1, "the rest": 10}}, "ground_state": {"method": "r²SCAN+rVV10", "program": "our DFT code", "energy_above_hull_meV_per_atom": 6, "magnetic_order": "none"}, "repeats": [{"of": "the analysis of the shells", "report": ["Where the record gives no value, any figure that this repeat has for it isn't a value either.", "Our own script projected VASP's r²SCAN+rVV10 states of our DFT code's structure on free atoms' orbitals, made orthogonal by Löwdin's method, so counts and shares are approximate.", "Filled states per atom, of the shells that this analysis covers, with their centre, and in brackets their mean energies around the 10% and the 90% mark: Ga 4s, 0.8 electrons at −8.44 eV (−16.03 to −5.43); Ga 4p, 1.5 electrons at −7.80 eV (−15.95 to −2.62); Cl 3p, 5.2 electrons at −2.51 eV (−5.04 to −0.83).", "Energies are from the valence-band top, and states are counted down to −17 eV. A shell may have gaps between its marks, and a little weight in a distant band can pull either one far out."]}, {"of": "the analysis of the band edges", "report": ["Where the record gives no value, any figure that this repeat has for it isn't a value either.", "Our own script projected VASP's r²SCAN+rVV10 states of our DFT code's structure on free atoms' orbitals, made orthogonal by Löwdin's method, so counts and shares are approximate.", "States within 0.3 eV of the valence-band top: 99% Cl 3p. The highest filled state itself is 100% Cl 3p.", "States within 0.3 eV of the conduction-band bottom: 88% Cl 3p, 2% Ga 4s, 1% Ga 4p and 9% in other orbitals. The lowest empty state itself is 84% Cl 3p, 5% Ga 4s, 1% Ga 4p and 10% in other orbitals.", "The analysis covers only Ga 4s, Ga 4p and Cl 3p, so any other shell counts among the other orbitals, however large its part."]}], "notes_on_the_results": {"notes": ["Part of Ga 4p lies far down, among the s bands, which pull its lower mark down to −16.0 eV, and can pull its centre too, which comes out at −7.82 eV, so neither is given as a value.", "The remaining notes are on the crystal's structure and ground state.", "The crystal's relaxation began in space group P-1 with 10 atoms in the primitive cell, and ended within 0.03 Å of the higher symmetry of space group C2/m."]}, "run_times": {"this_property": ["Our DFT code, r²SCAN+rVV10 single point with density of states (10 atoms, 80 k-points, 720-point k-mesh for the density of states): 30 s on 16 vCPUs (Intel Xeon)."]}}